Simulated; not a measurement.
{"formula": "Li2PrTbO2Se2", "space_group": "P4mm", "property": "relaxed structure and formation energy", "method": {"name": "r²SCAN", "program": "our DFT code", "known_error": "On compounds of trivalent lanthanides with 4f in the core in our tests, it missed measured volumes by 1.5% and five formation enthalpies by 0.1 eV per atom on average. Its competing phases and elements may have used any of our builds. Put on one zero, their energies agreed within 0.13 meV per atom in nine of ten, but about one magnetic run in fifty ended in another state."}, "notes": ["A learned potential took the relaxation's first steps, and DFT finished it. No distortion of lower symmetry was looked for, except any that an order of spins or orbitals brings, so the crystal may be unstable against one.", "The hull is built from a list of measured and predicted phases of these elements, in the same method. Most of those were relaxed by a learned potential and then loosely by DFT, which in a few left the potential's cell as it was.", "A label such as Se1 counts that element's sites, in the structure's order.", "Our list of phases has no other structure of this formula, so none was compared.", "Pr and Tb are calculated as trivalent, with their 4f electrons held in the core, so those moments and levels are left out. Their PAW files are pslibrary's, regenerated with an added f projector that was set by agreement with VASP.", "The gap in r²SCAN is usually too narrow, unless a real 4f level lies inside it."], "structure": {"cell": {"a": 3.983, "c": 8.999}, "sites": [["Li", "2c", 0.5, 0, 0], ["Pr", "1a", 0, 0, 0.3723], ["Tb", "1b", 0.5, 0.5, 0.63], ["O", "2c", 0.5, 0, 0.5117], ["Se", "1a", 0, 0, 0.8278], ["Se", "1b", 0.5, 0.5, 0.1778]], "relaxed_in": "r²SCAN", "before_relaxation": {"source": "a calculated one from the Open Quantum Materials Database", "space_group": "P4mm", "cell": {"a": 3.987, "c": 8.982}, "sites": [["Li", "2c", 0.5, 0, 0], ["Pr", "1a", 0, 0, 0.37], ["Tb", "1b", 0.5, 0.5, 0.6289], ["O", "2c", 0.5, 0, 0.5092], ["Se", "1a", 0, 0, 0.8272], ["Se", "1b", 0.5, 0.5, 0.1781]]}}, "values": {"formation_energy_eV_per_atom": -2.621, "energy_above_hull_meV_per_atom": 15, "band_gap_eV": 3.15, "gap_is_direct": true, "least_direct_gap_eV": 3.15, "density_g_per_cm3": 5.86, "volume_Å3_per_atom": 17.84, "magnetic_order_without_4f_moments": "none", "dimensions_of_bonding": 3, "is_polar": true, "nearest_neighbours_Å": {"Tb–O": 2.26, "Pr–O": 2.35, "Li–Se": 2.52}, "neighbours": {"Li": "4 Se (2 at 2.52 and 2 at 2.55 Å) [LiSe₄ tetrahedron, angles 102 to 113°]", "Pr": "4 O at 2.35 Å and 4 Se at 3.32 Å [PrO₄Se₄ square antiprism; 1 more Se at 4.10 Å]", "Tb": "4 O at 2.26 Å and 4 Se at 3.33 Å", "O": "2 Tb at 2.26 Å and 2 Pr at 2.35 Å", "Se1": "4 Li at 2.52 Å and 4 Tb at 3.33 Å", "Se2": "4 Li at 2.55 Å and 4 Pr at 3.32 Å"}, "shortest_distances_of_other_pairs_Å": {"Li–Li": 2.82, "Pr–Tb": 3.65, "Li–Tb": 3.88, "Li–Pr": 3.9, "Pr–Pr": 3.98, "Tb–Tb": 3.98}, "lowest_mixture_of_other_formulas": [{"formula": "LiPrOSe", "space_group": "P4/nmm", "share_of_atoms": 0.5, "formation_energy_eV_per_atom": -2.584, "structure_is_from": "Alexandria"}, {"formula": "Tb2O2Se", "space_group": "P-3m1", "share_of_atoms": 0.312, "formation_energy_eV_per_atom": -3.445, "structure_is_from": "the Materials Project"}, {"formula": "Li2Se", "space_group": "Fm-3m", "share_of_atoms": 0.188, "formation_energy_eV_per_atom": -1.429, "structure_is_from": "the Materials Project"}], "energy_above_that_mixture_meV_per_atom": 15}, "notes_on_the_results": {"notes": ["Through its 4 Se, Li shares edges with 4 Li, 2 Pr and 2 Tb, and corners with 4 Li (Li–Se–Li 102 to 104°), 4 Pr and 4 Tb. Through its 4 O and 4 Se, Pr shares faces with 4 Pr, edges with 4 Li and 4 Tb, and corners with 8 Li and 4 Pr. Through its 4 O and 4 Se, Tb shares faces with 4 Tb, edges with 4 Li and 4 Pr, and corners with 8 Li and 4 Tb.", "The formation energy is relative to bcc Li, double hcp Pr, hcp Tb (taken without spin, though weak 5d moments would lower that metal by about 20 meV per atom in r²SCAN with 4f frozen), O₂ molecules and trigonal Se.", "Holding 4f in the core leaves false steps in formation energy from one lanthanide to the next. In our tests against measurement, and relative to La₂O₃, the sesquioxides in plain r²SCAN are bound too weakly by 0.4 eV for each Pr, 0.25 for Nd and 0.1 for Sm, and too strongly by up to 0.1 for Tb to Er and 0.2 for Tm. Gd's and Lu's, with 4f in the valence, are 0.15 and 0.2 too weak on that scale. The steps are smaller in alloys. The energy above the hull mostly cancels these steps. A frozen 4f shell overstates the lanthanides' contraction. In our r²SCAN tests against measured cells, insulators' volumes were typically 2% too large with Pr or Nd and 1 to 2% too small with Dy to Tm, against 0.5% too large with Y, La or Lu. Pr's filled 4f level can really lie above the anions' bands, and narrow the gap greatly. Pr₂O₃'s measured optical gap is 3.9 eV (quoted by Boust et al., arXiv:2110.00400), while in our test HSE06 gave 5.3 with Pr's 4f shell frozen. Tb's filled 4f level can really lie above the anions' bands, and narrow the gap greatly. Tb₂O₃'s measured optical gap is 3.8 eV (quoted by Gillen et al., arXiv:1208.0503), while in our test HSE06 gave 5.1 with Tb's 4f shell frozen.", "No moments survive from a start with parallel spins.", "The band gap is direct, at Γ."]}, "run_times": {"relaxation_and_ground_state": ["The learned potential PET-OMat, first guess at the structure, which DFT may not use (8 atoms): 9 s on 4 vCPUs (AMD EPYC).", "Our DFT code, r²SCAN single point, 2 runs (8 atoms): 11 s (64 k-points, spin-polarised) and 11 s (294 k-points) on 4 vCPUs (Intel Xeon).", "Our DFT code, r²SCAN relaxation (8 atoms, 64 k-points, 6 steps): 11 s on 4 vCPUs (Intel Xeon).", "Our DFT code, r²SCAN single point with band energies, 2 runs (8 atoms, 64 k-points): 13 s (bands at 64 k-points) and 14 s (bands at 13 k-points) on 4 vCPUs (Intel Xeon).", "Together these used 4.6 vCPU-minutes."]}}